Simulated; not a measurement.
{"formula": "Au3P11", "space_group": "Cm", "property": "lattice thermal conductivity", "of": {"temperature_K": 300}, "method": {"name": "the phonons' Boltzmann equation with three-phonon, four-phonon and isotope scattering, and wave-like tunnelling between branches, on forces from r²SCAN", "program": "The DFT code, phono3py 4.13 and FourPhonon 1.3, with our own scripts for the force constants", "known_error": "In our test of r²SCAN near 300 K on 44 crystals that are bonded in three dimensions, it lay typically 13% above single crystals' measured values and 50% above polycrystals', and one in ten was off by a factor of 2."}, "notes": ["The conductivity is a mean over directions, for the perfect lattice as it is at 0 K, whether or not that survives to this temperature.", "The force constants were fitted to the forces in 142 randomly displaced supercells, with Born charges found by perturbation theory with r²SCAN.", "The strongest bonds set the cubic forces' share, which says little of a loosely held atom.", "The carriers' medians are weighted by the heat that each mode carries, and that of the free path needn't be the product of the other two. These medians follow whichever modes still carry the heat, so more scattering can raise them.", "The carriers' speed along a direction is only its part that way, and the figures that name no direction are of the mean.", "Branches are counted from the lowest at each wavevector.", "The phonons' mesh has 630 wavevectors, and a listed mode's share of the heat is that of all its equivalent wavevectors together. The modes nearest Γ also stand for the longer waves that the mesh misses, so their shares, and those of the lowest frequencies, depend on the mesh. The four-phonon rates are sampled at random, so the lifetime and share of a mode that is scattered mostly that way can be far off.", "Tunnelling between branches is in the conductivity, and is left out of the shares of the heat and of the medians.", "An element's sites are numbered in the order in which the structure lists them.", "Wavevectors q are in the reciprocal axes of the conventional cell.", "The values leave out spin–orbit coupling."], "caution": "The crystal's structure or ground state is in some doubt; see the notes after the results.", "values": {"conductivity_W_per_m_K": 0.74, "conductivity_by_axis_W_per_m_K": {"a": 1.3, "b": 0.47, "c": 0.63}, "principal_conductivities_W_per_m_K": [0.47, 0.48, 1.3], "isotopically_pure_conductivity_W_per_m_K": 0.74, "conductivity_in_100_nm_grains_W_per_m_K": 0.68, "conductivity_by_axis_within_one_100_nm_grain_W_per_m_K": {"a": 1.2, "b": 0.46, "c": 0.55}, "frequency_below_which_heat_is_carried_in_100_nm_grains_cm-1": {"50%": 143, "90%": 260}, "percent_of_heat_by_the_lowest_three_branches_in_100_nm_grains": 17, "lattice_thermal_diffusivity_mm2_per_s": 0.41, "isochoric_heat_capacity_MJ_per_m3_K": 1.8, "heat_carriers": {"median_free_path_nm": 3.5, "median_speed_km_per_s": 1.6, "median_lifetime_ps": 2.0, "percent_of_heat_capacity_that_carries_half_the_heat": 3.1}, "heat_carriers_along_the_best_direction": {"median_speed_km_per_s": 1.9, "median_lifetime_ps": 1.9, "percent_of_heat_capacity_that_carries_half_the_heat": 1.6}, "heat_carriers_along_the_worst_direction": {"median_speed_km_per_s": 0.74, "median_lifetime_ps": 1.8, "percent_of_heat_capacity_that_carries_half_the_heat": 4.4}, "frequency_below_which_heat_is_carried_cm-1": {"50%": 138, "90%": 252}, "percent_of_heat_by_frequency_cm-1": {"0 to 50": 27, "50 to 100": 8, "100 to 150": 23, "150 to 200": 27, "200 to 250": 5, "250 to 300": 2, "300 to 350": 1, "350 to 400": 4, "over 400": 3}, "percent_of_heat_by_branch": {"1": 6, "2": 14, "3": 4, "4": 3, "5": 2, "6": 2, "7 to 42": 68}, "modes_that_carry_the_most_heat": [{"branch": 2, "at": "q = (1/5, 0, 0)", "equivalent_wavevectors": 2, "frequency_cm-1": 15, "speed_km_per_s": 2.3, "lifetime_ps": 59, "percent_of_heat": 4.2}, {"branch": 1, "at": "q = (1/5, 0, −1/9)", "equivalent_wavevectors": 2, "frequency_cm-1": 16, "speed_km_per_s": 2.4, "lifetime_ps": 50, "percent_of_heat": 3.9}, {"branch": 2, "at": "q = (0, 0, 1/9)", "equivalent_wavevectors": 2, "frequency_cm-1": 18, "speed_km_per_s": 2.5, "lifetime_ps": 32, "percent_of_heat": 2.8}, {"branch": 3, "at": "q = (0, 1/7, 0)", "equivalent_wavevectors": 2, "frequency_cm-1": 25, "speed_km_per_s": 2.8, "lifetime_ps": 6.3, "percent_of_heat": 0.8}, {"branch": 2, "at": "q = (0, 1/7, 0)", "equivalent_wavevectors": 2, "frequency_cm-1": 17, "speed_km_per_s": 2.3, "lifetime_ps": 8.9, "percent_of_heat": 0.7}, {"branch": 2, "at": "q = (2/5, 0, −1/9)", "equivalent_wavevectors": 2, "frequency_cm-1": 23, "speed_km_per_s": 1.7, "lifetime_ps": 22, "percent_of_heat": 0.7}, {"branch": 17, "at": "q = (4/5, 1/7, −1/9)", "equivalent_wavevectors": 4, "frequency_cm-1": 188, "speed_km_per_s": 4.3, "lifetime_ps": 2.1, "percent_of_heat": 0.7}, {"branch": 17, "at": "q = (4/5, 1/7, 0)", "equivalent_wavevectors": 4, "frequency_cm-1": 191, "speed_km_per_s": 4.0, "lifetime_ps": 2.4, "percent_of_heat": 0.7}], "heat_capacity_weighted_anharmonic_linewidth_percent_of_frequency": 3.9, "cubic_forces_at_classical_thermal_displacements_percent_of_harmonic": 17, "four_phonon_percent_of_heat_carrying_phonons_scattering": 17, "tunnelling_percent_of_conductivity": 19}, "structure": {"cell": {"a": 12.907, "b": 7.536, "c": 6.506, "beta": 118.89}, "sites": [["Au", "2a", 0, 0, 0], ["Au", "2a", 0.3034, 0, 0.8752], ["Au", "2a", 0.6005, 0, 0.7998], ["P", "2a", 0.0996, 0, 0.7559], ["P", "2a", 0.5121, 0, 0.0583], ["P", "2a", 0.7823, 0, 0.7498], ["P", "4b", 0.0161, 0.2347, 0.5353], ["P", "4b", 0.0747, 0.2513, 0.2644], ["P", "4b", 0.2642, 0.2688, 0.5254], ["P", "4b", 0.3336, 0.3492, 0.292]], "relaxed_in": "r²SCAN", "starting_structure": "a calculated one from the Open Quantum Materials Database"}, "ground_state": {"method": "r²SCAN", "program": "dft", "energy_above_hull_meV_per_atom": 20, "magnetic_order": "none"}, "notes_on_the_results": {"notes": ["The direction of the lowest principal value lies along b.", "The conductivity would be 21% higher without four-phonon scattering, and unchanged in the relaxation-time approximation.", "Our own correction for the longest sound waves, which phono3py's mesh samples poorly, gives 5% of the conductivity.", "The grains' walls are taken to scatter every phonon. The conductivity in grains includes 0.14 W/(m K) of tunnelling, which was calculated again with the walls' scattering added to the modes' widths. The values by axis within one grain include tunnelling.", "Tunnelling isn't calculated again for the mean values without four-phonon scattering and with one isotope of each element, but is held at 0.14 W/(m K).", "By the fitted force constants, the lowest optical mode at Γ is 27 cm⁻¹, with 92% of its kinetic energy on Au (62% on Au2 and 29% on Au3); and the lowest mode of the waves that double the cell, at the zone-boundary point q = (1, 0, 0), is 15 cm⁻¹, with 98% of its kinetic energy on Au (71% on Au2 and 27% on Au3). Under 40 cm⁻¹ the fit can be off by tens of cm⁻¹, and can hide a weak instability. A mode can be low because its atoms are heavy, so these shares needn't show which atom is held most loosely.", "A separate calculation of its harmonic spectrum, by frozen waves, found no imaginary mode at its own wavevectors.", "The remaining notes are on the crystal's structure and ground state.", "The crystal's relaxation moved far from the starting structure.", "At its size, the gap in r²SCAN is typically 20 to 40% too narrow, by our tests, and can be under half the real one."]}, "run_times": {"this_property": ["Drawing of randomly displaced supercells: 2 s on 4 vCPUs (Intel Xeon).", "r²SCAN single point, 146 runs: from 5 s (42 atoms, 9 k-points) to 20 s (70 atoms, 9 k-points) on 16 vCPUs (AMD EPYC), summing to 28 min.", "r²SCAN DFPT permittivity and Born charges with their ground state (14 atoms, 80 k-points, 252-point k-mesh for the density and further k-points of its own for the field's response): 95 s on 16 vCPUs (AMD EPYC).", "phono3py and FourPhonon, phonon Boltzmann transport with three-phonon scattering and randomly sampled four-phonon processes, after a fit of force constants to given forces (14 atoms, 630 three-phonon q-points): 9.1 min on 16 vCPUs (AMD EPYC).", "Together these used 10 vCPU-hours."]}}